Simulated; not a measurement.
{"formula": "BiSb3Te6", "space_group": "Cm", "property": "infrared spectrum", "method": {"name": "r²SCAN+rVV10, from the harmonic vibrations at Γ and the Born charges, with the response to a field in r²SCAN", "program": "dft", "known_error": "In our tests of r²SCAN on 200 measured infrared and Raman lines of 41 crystals, half of the frequencies were within 1.6% and nine in ten within 7%, soft ones worst, but no intensity was compared with a measurement."}, "notes": ["By symmetry, the optical modes are 18A′ + 9A″, seen in both Raman and infrared spectra.", "Only a few kinds of bond are examined in naming a mode's motion, so it may also stretch others.", "The lines are at their harmonic, transverse frequencies. Stability away from Γ wasn't calculated. Intensities are areas, averaged over directions and for a mole of the formula as it's written. A relative one has the largest as 100. Brackets give the direction of the field that is absorbed. Only the main shares of the kinetic energy are given.", "r²SCAN can greatly overstate the polar distortion of a salt of Pb or Bi, and the frequencies and the static permittivity may then be well off.", "The remaining notes are on the crystal's structure and ground state.", "The ground state's two gaps alone don't show whether spin–orbit coupling has inverted the bands.", "Without spin–orbit coupling, the gap in r²SCAN+rVV10 of a compound of Pb, Bi or Po can be far wider than the real one, as it is in PbTe and Bi₂Te₃.", "With spin–orbit coupling a gap in r²SCAN+rVV10 is usually too narrow, unless the bands are inverted, so it needn't be nearer the real one than the gap without."], "caution": "Some of these results are doubtful; see the notes after them.", "structure": {"cell": {"a": 20.88, "b": 4.313, "c": 7.473, "beta": 96.87}, "sites": [["Bi", "2a", 0, 0, 0], ["Sb", "2a", 0.1931, 0, 0.3981], ["Sb", "2a", 0.4961, 0, 0.5022], ["Sb", "2a", 0.6881, 0, 0.8981], ["Te", "2a", 0.095, 0, 0.6962], ["Te", "2a", 0.2715, 0, 0.0896], ["Te", "2a", 0.4147, 0, 0.7988], ["Te", "2a", 0.5965, 0, 0.2028], ["Te", "2a", 0.7718, 0, 0.5937], ["Te", "2a", 0.9153, 0, 0.3132]], "relaxed_in": "r²SCAN+rVV10", "starting_structure": "a calculated one from the Alexandria database"}, "values": {"infrared_active_lines": 27, "strongest_line_cm-1": 60, "its_intensity_km_per_mol": 1871, "total_intensity_km_per_mol": 7815, "highest_polar_longitudinal_frequency_cm-1": 168, "lines": [{"frequency_cm-1": 33, "symmetry": "A′ (⊥ b)", "relative_intensity": 0, "raman_active": true, "kinetic_energy": "Sb 51%, Bi 25%, Te 24%"}, {"frequency_cm-1": 43, "symmetry": "A″ (∥ b)", "relative_intensity": 0, "raman_active": true, "kinetic_energy": "Bi 44%, Te 33%, Sb 23%"}, {"frequency_cm-1": 45, "symmetry": "A′ (⊥ b)", "relative_intensity": 0, "raman_active": true, "kinetic_energy": "Sb 39%, Te 37%, Bi 24%"}, {"frequency_cm-1": 46, "symmetry": "A″ (∥ b)", "relative_intensity": 0, "raman_active": true, "kinetic_energy": "Sb 60%, Te 39%"}, {"frequency_cm-1": 59, "symmetry": "A′ (⊥ b)", "relative_intensity": 48, "raman_active": true, "kinetic_energy": "Te 41%, Sb 32%, Bi 27%"}, {"frequency_cm-1": 60, "symmetry": "A″ (∥ b)", "relative_intensity": 100, "raman_active": true, "kinetic_energy": "Sb 51%, Te 38%", "motion": "stretches Sb–Te"}, {"frequency_cm-1": 62, "symmetry": "A′ (⊥ b)", "relative_intensity": 29, "raman_active": true, "kinetic_energy": "Sb 46%, Te 38%, Bi 17%"}, {"frequency_cm-1": 63, "symmetry": "A″ (∥ b)", "relative_intensity": 64, "raman_active": true, "kinetic_energy": "Sb 49%, Te 49%", "motion": "stretches Sb–Te"}, {"frequency_cm-1": 67, "symmetry": "A′ (⊥ b)", "relative_intensity": 5, "raman_active": true, "kinetic_energy": "Te 61%, Sb 31%"}, {"frequency_cm-1": 70, "symmetry": "A′ (⊥ b)", "relative_intensity": 86, "raman_active": true, "kinetic_energy": "Te 55%, Sb 42%"}, {"frequency_cm-1": 75, "symmetry": "A″ (∥ b)", "relative_intensity": 29, "raman_active": true, "kinetic_energy": "Te 65%, Sb 23%", "motion": "stretches Sb–Te and Bi–Te"}, {"frequency_cm-1": 77, "symmetry": "A′ (⊥ b)", "relative_intensity": 13, "raman_active": true, "kinetic_energy": "Te 75%, Sb 20%"}, {"frequency_cm-1": 85, "symmetry": "A′ (⊥ b)", "relative_intensity": 3, "raman_active": true, "kinetic_energy": "Te 89%", "motion": "stretches Sb–Te"}, {"frequency_cm-1": 99, "symmetry": "A″ (∥ b)", "relative_intensity": 0, "raman_active": true, "kinetic_energy": "Te 90%"}, {"frequency_cm-1": 100, "symmetry": "A′ (⊥ b)", "relative_intensity": 0, "raman_active": true, "kinetic_energy": "Te 90%"}, {"frequency_cm-1": 101, "symmetry": "A″ (∥ b)", "relative_intensity": 0, "raman_active": true, "kinetic_energy": "Te 87%"}, {"frequency_cm-1": 103, "symmetry": "A′ (⊥ b)", "relative_intensity": 0, "raman_active": true, "kinetic_energy": "Te 91%"}, {"frequency_cm-1": 105, "symmetry": "A″ (∥ b)", "relative_intensity": 2, "raman_active": true, "kinetic_energy": "Te 80%, Sb 18%"}, {"frequency_cm-1": 106, "symmetry": "A′ (⊥ b)", "relative_intensity": 2, "raman_active": true, "kinetic_energy": "Te 85%"}, {"frequency_cm-1": 108, "symmetry": "A′ (⊥ b)", "relative_intensity": 4, "raman_active": true, "kinetic_energy": "Te 80%"}, {"frequency_cm-1": 112, "symmetry": "A′ (⊥ b)", "relative_intensity": 7, "raman_active": true, "kinetic_energy": "Te 78%"}, {"frequency_cm-1": 113, "symmetry": "A″ (∥ b)", "relative_intensity": 0, "raman_active": true, "kinetic_energy": "Te 62%, Sb 31%", "motion": "stretches Sb–Te"}, {"frequency_cm-1": 114, "symmetry": "A′ (⊥ b)", "relative_intensity": 3, "raman_active": true, "kinetic_energy": "Te 90%"}, {"frequency_cm-1": 131, "symmetry": "A′ (⊥ b)", "relative_intensity": 0, "raman_active": true, "kinetic_energy": "Sb 54%, Te 40%", "motion": "stretches Sb–Te"}, {"frequency_cm-1": 148, "symmetry": "A′ (⊥ b)", "relative_intensity": 13, "raman_active": true, "kinetic_energy": "Sb 47%, Te 39%", "motion": "stretches Sb–Te"}, {"frequency_cm-1": 153, "symmetry": "A′ (⊥ b)", "relative_intensity": 6, "raman_active": true, "kinetic_energy": "Sb 62%, Te 34%", "motion": "stretches Sb–Te"}, {"frequency_cm-1": 167, "symmetry": "A′ (⊥ b)", "relative_intensity": 1, "raman_active": true, "kinetic_energy": "Sb 57%, Te 38%", "motion": "stretches Sb–Te"}]}, "ground_state": {"method": "r²SCAN+rVV10", "program": "dft", "energy_above_hull_meV_per_atom": 0, "magnetic_order": "none"}, "notes_on_the_results": {"notes": ["The second strongest line, at 70 cm⁻¹, is 86% as strong as the strongest, so a small error could make them change places.", "The Born charges, as means over directions and each element's atoms, are 6.70 for Bi, 6.76 for Sb and −4.50 for Te. A line's dipole needn't follow from the mean Born charges, since their principal values run from 3.46 to 8.69 for Bi, from 2.70 to 9.06 for Sb and from −6.54 to −0.58 for Te.", "Spin–orbit coupling more than halves the gap in r²SCAN+rVV10, so these values, which leave it out, may be far off."]}, "run_times": {"this_property": ["r²SCAN+rVV10 finite-difference Γ-point phonons with their ground state (10 atoms, 135 k-points): 4.7 min on 16 vCPUs (AMD EPYC).", "r²SCAN DFPT permittivity and Born charges with their ground state (10 atoms, 135 k-points, 675-point k-mesh for the density and further k-points of its own for the field's response): 6.2 min on 16 vCPUs (AMD EPYC).", "Together these used 2.9 vCPU-hours."]}}